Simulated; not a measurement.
{"property": "XPS core-level shifts at a defect", "host": "litharge-type SnO", "formula": "SnO", "space_group": "P4/nmm", "defect": "F on a site of O next to K on a site of Sn", "symbol": "F_O–K_Sn(0)", "charge": 0, "series": ["Core-level shifts of F in litharge-type SnO", "Core-level shifts of K in litharge-type SnO", "Core-level shifts of the host's atoms around a guest on a site of O next to K on a site of Sn in litharge-type SnO"], "method": "Every value is calculated by DFT, and not measured, in the plane-wave PAW program VASP 6.6.1. The cell has 120 sites, on a lattice from r²SCAN in our DFT code, with one mean-value k-point, a cutoff of 410 eV and the PAW files F, K_sv, O and Sn_d. The start is the lowest state of this charge in an earlier search of many sites, shapes and spins, in r²SCAN and HSE06. Its relaxation is in the meta-GGA r²SCAN, as a closed shell. That state's bonds, charges and core levels are used to choose at most three atoms, within 5.5 Å of the defect. On that structure, r²SCAN, the screened hybrid HSE06 and the GGA PBEsol give each one's binding energy as the difference of two total energies (ΔSCF), without and with a whole core hole. Its electron leaves the cell, the valence electrons relax, and the atoms and the other core electrons are held. The hole has no spin, and there is no spin–orbit coupling. Such an energy holds a constant of the PAW file, so only its shift is given, from a reference in the same supercell. Our own code aligns each cell with the perfect one by its far atoms' core levels, and takes out the potential of a charged defect's images, as Kumagai and Oba's point charges (Phys. Rev. B 89, 195205) in the crystal's calculated static permittivity. Bader charges are from critic2, with the smooth valence density summed in the whole density's basins, so they can differ from all-electron ones. The warm-ups start from neutral atoms' density, which in a charged cell draws a harmless warning from VASP's mixer (BRMIX).", "definitions": "A positive shift is to a higher binding energy. It's that between two peaks of one sample, with one Fermi level, in the limit of few defects. A defect that moves the Fermi level also moves all the peaks together, which isn't counted. A charged defect's own potential is counted, with no screening by free carriers or by a nearby defect of the other sign. The initial-state part is from the Kohn–Sham core level in the ground state, and the screening part is the rest, which is negative where the electrons screen the hole better than at the reference. The final state is the one that an SCF with a closed shell reached, and there are no satellites, widths or intensities. Few atoms lie beside a dilute defect, so a shift doesn't show that its peak could be seen. A small v is a vacancy.", "lab_check": "This method missed its lab check, whose mark was a mean miss of 25%. On 36 shifts of a host's atom with one or two known bonds changed, r²SCAN's mean miss was 0.63 eV, or 56% of the measured shifts' mean size (59% in HSE06 and 52% in PBEsol). Of the 34 that were measured at 0.3 eV or more, it gave 33 the right sign and 1 almost no shift, but it gave the smaller shift of Si–H in silicon the wrong sign. All are lines of O, C, Si, Ge or As, so no metal's line was checked, and none was measured at a lone defect in a bulk crystal. They are of the same bond at a surface, at an interface or in a film, where its strain, screening and charge differ. Our shift was too large in 13 of the 14 where our defect was charged (mostly O–H), and too small in 15 of the 22 where it was neutral. On 6 shifts between two forms of a guest, mostly in heavily doped or implanted samples, r²SCAN's mean miss was 2.55 eV (89%), with every sign right. Most of that miss is from two shifts in SiO₂ between forms of opposite charge, which it made about 2.5 times too large.", "known_error": "In our tests in r²SCAN, a cell about twice as large moved 35 shifts at 16 charged defects by a mean 0.02 eV (1.5% of their mean size) and at most 0.08, and 12 shifts at 6 neutral ones by a mean 0.04 eV (6%) and at most 0.15, at a deep defect in silicon. A cutoff of 600 eV with harder PAW files for the light elements moved 20 shifts by a mean 0.01 eV (0.7%). Like atoms' core levels in the perfect cells differ by up to 0.04 eV, and mostly by under 0.01, so a shift of under 0.1 eV means little. Searching 61 defects again, with three times the random moves, found a lower state at 7 of their 183 stable charges (4%).", "lines": [{"line": "F 1s", "atom": "F1", "which": "the defect's own F", "neighbours_in_r²SCAN": "3 Sn at 2.31 to 2.37 Å, 1 K at 2.53 Å and 4 O at 2.61 to 2.83 Å", "Bader_charge_in_r²SCAN_e": -0.83, "against": "the line of F_O(+1) in the same crystal", "shift_eV": {"r²SCAN": -0.44, "HSE06": -0.44, "PBEsol": -0.41}, "agreement_between_methods": "The three methods agree on the sign. They span 0.03 eV, or 7% of their mean size.", "parts_in_r²SCAN_eV": {"initial_state": -0.59, "screening": 0.15}, "alignment_and_images_included_in_r²SCAN_eV": -0.26, "reference_sites_in_r²SCAN": [{"neighbours": "4 Sn at 2.37 to 2.38 Å and 4 O at 2.62 to 2.63 Å", "Bader_charge_e": -0.84}]}, {"line": "K 2p", "atom": "K2", "which": "the defect's own K", "neighbours_in_r²SCAN": "1 F at 2.53 Å and 3 O at 2.59 to 2.64 Å", "Bader_charge_in_r²SCAN_e": 0.81, "against": "the line of K_Sn(-1) in the same crystal", "shift_eV": {"r²SCAN": 0.31, "HSE06": 0.31, "PBEsol": 0.3}, "agreement_between_methods": "The three methods agree on the sign. They span 0.01 eV, or 3% of their mean size.", "parts_in_r²SCAN_eV": {"initial_state": 0.27, "screening": 0.04}, "alignment_and_images_included_in_r²SCAN_eV": 0.15, "reference_sites_in_r²SCAN": [{"neighbours": "4 O at 2.61 to 2.62 Å", "Bader_charge_e": 0.8}]}, {"line": "O 1s", "atom": "O6", "which": "the O whose bonds the defect changes most, or one of several such, which is on or near a site of its own, 2.6 Å from the nearest part of the defect", "neighbours_in_r²SCAN": "3 Sn at 2.13 to 2.15 Å and 1 K at 2.59 Å", "Bader_charge_in_r²SCAN_e": -1.31, "against": "the line of O in the perfect crystal", "shift_eV": {"r²SCAN": -0.38, "HSE06": -0.38, "PBEsol": -0.36}, "agreement_between_methods": "The three methods agree on the sign. They span 0.02 eV, or 5% of their mean size.", "parts_in_r²SCAN_eV": {"initial_state": -0.53, "screening": 0.15}, "alignment_and_images_included_in_r²SCAN_eV": -0.1, "reference_sites_in_r²SCAN": [{"neighbours": "4 Sn at 2.23 Å", "Bader_charge_e": -1.32}]}], "structure_in_r²SCAN": {"shape": "One F lies on a 4-fold site of O, with 3 Sn at 2.31 to 2.37 Å, 1 K at 2.53 Å and 4 O at 2.61 to 2.83 Å. One K lies 0.33 Å from a 4-fold site of Sn, with 1 F at 2.53 Å and 3 O at 2.59 to 2.64 Å. Those two atoms are 2.53 Å apart.", "largest_force_eV_per_Å": 0.03, "triplet_above_the_closed_shell_at_this_structure_and_k_point_eV": 0.83, "nearest_and_most_shifted_atoms": {"columns": "atom, x, y and z (Å from the defect's middle), Bader charge (e), and initial-state shift (eV; F 1s, K 2p, O 1s and Sn 3d) from its own site in the perfect crystal, or for one of the defect's own atoms from its reference", "rows": ["F1 0.981 -0.017 0.799 -0.83 -0.59", "K2 -0.981 0.017 -0.798 +0.81 +0.27", "Sn3 0.897 -2.051 1.888 +1.34 +0.07", "Sn4 2.931 0.006 -0.485 +1.32 +0.17", "Sn5 0.917 2.080 1.902 +1.33 +0.03", "O6 -3.008 0.048 0.814 -1.31 -0.53", "O7 2.819 -1.867 0.677 -1.31 +0.00", "O8 2.788 1.874 0.666 -1.31 -0.01", "O9 -0.893 2.105 0.804 -1.30 -0.47", "O10 -0.945 -2.075 0.818 -1.30 -0.44", "Sn11 -2.852 1.951 -3.174 +1.30 +0.04", "Sn12 -2.880 -1.895 -3.178 +1.30 +0.04", "Sn13 0.921 1.924 -3.185 +1.30 +0.03", "Sn14 0.931 -1.888 -3.190 +1.31 +0.04", "Sn15 -2.850 -1.842 1.836 +1.32 -0.21", "Sn16 -2.808 1.923 1.839 +1.32 -0.23", "Sn17 -4.742 0.060 -0.428 +1.31 -0.23", "O18 -4.793 -1.894 0.647 -1.31 -0.19", "O19 -4.778 2.016 0.682 -1.31 -0.19"]}, "references": {"F_O(+1)": "One F lies on a 4-fold site of O, with 4 Sn at 2.37 to 2.38 Å and 4 O at 2.62 to 2.63 Å.", "K_Sn(-1)": "One K lies 0.31 Å from a 4-fold site of Sn, with 4 O at 2.61 to 2.62 Å."}, "primitive_cell_Å": ["3.8079 0.0000 0.0000", "0.0000 3.8079 0.0000", "0.0000 0.0000 4.9387"], "supercell_matrix": [[-1, -2, 2], [2, 1, 2], [-2, 3, 0]], "nearest_image_Å": 13}, "run_times": ["r²SCAN relaxation in VASP, with core levels and a triplet's single point, 3 runs (120 atoms): 700 to 932 s each on 16 vCPUs (AMD EPYC, Intel Xeon).", "r²SCAN relaxation of the perfect cell in VASP, with core levels (120 atoms): 358 s on 16 vCPUs (Intel Xeon).", "r²SCAN single point in VASP, and its Bader charges in critic2, 4 runs (120 atoms): 249 to 452 s each on 16 vCPUs (AMD EPYC, Intel Xeon).", "r²SCAN single points without a core hole and with each, in VASP, from a semilocal warm-up, 4 runs (120 atoms): 840 to 1,772 s each on 16 vCPUs (AMD EPYC, Intel Xeon).", "HSE06 single point without a core hole, in VASP, from a semilocal warm-up, 4 runs (120 atoms): 969 to 1,658 s each on 16 vCPUs (AMD EPYC, Intel Xeon).", "HSE06 single point with a core hole, in VASP, from a semilocal warm-up, 6 runs (120 atoms): 1,155 to 2,070 s each on 16 vCPUs (AMD EPYC, Intel Xeon).", "PBEsol single points without a core hole and with each, in VASP, from a semilocal warm-up, 4 runs (120 atoms): 269 to 609 s each on 16 vCPUs (AMD EPYC, Intel Xeon).", "PBEsol single point without a core hole, in VASP, from a semilocal warm-up (120 atoms): 191 s on 16 vCPUs (AMD EPYC)."]}